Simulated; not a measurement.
{"formula": "CuMn(PO4)2", "space_group": "P2_1/m", "property": "surface energy and band edges", "of": {"face": "(0 1 1)", "termination": "O, with Cu at 0.49 Å and O at 1.33 Å beneath it as cut"}, "method": {"name": "r²SCAN on a slab, with HSE06 for the band edges that are marked so", "program": "dft", "known_error": "Magnets with a gap are untested, and on ten faces of other crystals ionisation energies were on average 0.8 eV too low in r²SCAN and 0.4 eV off in HSE06, and up to 1.7 and 1.1 too low."}, "notes": ["The band edges are the crystal's own, and leave out the face's states in the gap.", "The moments are sizes, for each element's outermost atoms, however deep those lie. Each is within a sphere whose radius is about 0.4 of its atom's shortest bond, so a change in that bond at the face changes the value by that alone.", "The cut isn't flat, but goes round some atoms.", "The cut breaks 7.6 Cu–O (1.90 to 2.04 Å) and 3.8 Mn–O (1.94 Å) bonds per nm², for the two new faces together.", "The slab's atoms weren't shaken in DFT, so any distortion that orders the orbitals at the face may have been missed. In our tests with a U on six faces whose ions have a choice of orbitals, shaking lowered two surface energies, by 12 and 23%.", "The slab is bare and stoichiometric. A learned potential (PET-OMat) chose its cut and starting positions, from which r²SCAN relaxed it, with its middle held. A reconstruction may have been missed.", "The remaining notes are on the crystal's structure and ground state.", "r²SCAN binds monovalent Cu in oxides too weakly against divalent Cu and the metal, by about 0.1 eV for each Cu atom in our test against measurement. So it makes Cu₂O unstable against CuO and Cu, though the real one is stable.", "r²SCAN can choose the wrong magnetic order, or give one to a crystal that really has none."], "caution": "Some of these results are doubtful; see the notes after them.", "values": {"surface_energy_J_per_m2": 0.67, "ionisation_energy_eV": 8.2, "electron_affinity_eV": 7.75, "ionisation_energy_hse06_eV": 9.68, "electron_affinity_hse06_eV": 7.73, "gap_at_face_eV": 0.32, "filled_surface_states_above_valence_top_eV": 0.13, "tensile_surface_stress_averaged_over_directions_N_per_m": -0.9, "outer_atoms_move_out_from_slab_middle_A": {"O": -0.72}, "moment_within_spheres_of_topmost_atoms_μB": {"Cu": 0.63, "Mn": 2.57}, "their_moment_within_spheres_in_the_crystal_μB": {"Cu": 0.73, "Mn": 2.52}}, "structure": {"cell": {"a": 4.705, "b": 5.709, "c": 9.573, "beta": 91.69}, "sites": [["Cu", "2e", 0.083, 0.25, 0.2255], ["Mn", "2e", 0.4474, 0.25, 0.7228], ["P", "2e", 0.6009, 0.25, 0.4134], ["P", "2e", 0.8829, 0.25, 0.9059], ["O", "2e", 0.1962, 0.25, 0.8717], ["O", "2e", 0.281, 0.25, 0.3968], ["O", "2e", 0.6824, 0.25, 0.5709], ["O", "2e", 0.8479, 0.25, 0.061], ["O", "4f", 0.2902, 0.5478, 0.1692], ["O", "4f", 0.2588, 0.5336, 0.6579]], "relaxed_in": "r²SCAN", "starting_structure": "a calculated one from the Materials Project", "slab": {"atoms": 120, "thickness_A": 24.5, "surface_cell": {"a": 4.71, "b": 11.15, "gamma": 88.6}}}, "ground_state": {"method": "r²SCAN", "program": "dft", "energy_above_hull_meV_per_atom": 48, "magnetic_order": "antiferromagnetic"}, "notes_on_the_results": {"notes": ["Those differ slightly, which adds to the error of any difference between the runs, and can by itself fail a check.", "Relaxing moves O atoms by up to 1.4 Å, so the values are of a face that has rearranged, and may no longer end as it was cut.", "The slab was started in the crystal's magnetic order, and no other was tried, but the spins of some Cu atoms near a face turned over.", "In r²SCAN+U (U = 1.7 eV on Mn) the crystal is a metal. Here it's relaxed and cut without the U, which our slabs keep only for closed shells, or for magnets with a clear gap. The slab's d or f electrons may still have settled in other orbitals than the crystal's, which isn't checked directly.", "The remaining notes are on the crystal's structure and ground state.", "The crystal's relaxation moved far from the starting structure.", "In rougher runs, whose k-points may differ, another magnetic order lies only 2.0 meV per Cu or Mn atom above the one that is given, and has a gap in r²SCAN that is about 0.5 eV wider.", "Without a U, the gap in r²SCAN of a compound with moments on an open d shell can be several times too narrow."]}, "run_times": {"this_property": ["The learned potential PET-OMat, first guess at the structure, which DFT may not use (24 atoms): 13 s on 4 vCPUs (AMD EPYC).", "The learned potential PET-OMat, screening and relaxations of candidate slabs, 4 runs: from 2.8 min (at most 96 atoms, 1 face) to 15 min (at most 96 atoms, 13 faces) on 16 vCPUs, summing to 26 min.", "r²SCAN relaxation in a fixed cell (72 atoms, 10 k-points, spin-polarised, cell with vacuum, 13 steps): 38 min on 16 vCPUs (Intel Xeon).", "r²SCAN single point, 11 runs (spin-polarised): from 21 s (24 atoms, 108 k-points) to 4.5 min (120 atoms, 15 k-points, cell with vacuum) on 16 vCPUs (Intel Xeon), summing to 20 min.", "r²SCAN relaxation in a fixed cell, 5 runs (spin-polarised, cell with vacuum): from 2.8 min (72 atoms, 12 k-points, 7 steps) to 5.6 min (72 atoms, 15 k-points, 6 steps) on 16 vCPUs (Intel Xeon), summing to 20 min.", "r²SCAN single point (120 atoms, 18 k-points, spin-polarised, cell with vacuum): 54 min on 16 vCPUs (Intel Xeon).", "r²SCAN single point with band energies (120 atoms, 18 k-points, bands at 22 k-points, spin-polarised, cell with vacuum): 1.7 h on 16 vCPUs (Intel Xeon).", "HSE06 single point with band energies (24 atoms, 30 k-points, bands at 6 k-points, spin-polarised): 65 s on 16 vCPUs (Intel Xeon).", "r²SCAN single point with band energies (24 atoms, 30 k-points, bands at 1 k-point, spin-polarised): 36 s on 4 vCPUs (Intel Xeon).", "r²SCAN single point with band energies, 3 runs (spin-polarised): from 24 s (24 atoms, 72 k-points, bands at 1 k-point) to 4.2 min (120 atoms, 15 k-points, bands at 18 k-points, cell with vacuum) on 16 vCPUs, summing to 8.4 min.", "HSE06 single point, 3 runs (spin-polarised, cell with vacuum): from 6.9 min (48 atoms, 8 k-points) to 8.0 min (72 atoms, 8 k-points) on 16 vCPUs (Intel Xeon), summing to 22 min.", "Together these used 78 vCPU-hours.", "These runs were for 3 cuts of its faces together."]}}